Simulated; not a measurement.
{"formula": "Sr2CuF7", "space_group": "C2/c", "property": "orbital make-up of the electronic states", "method": {"name": "r²SCAN, with Löwdin's projections of the states", "program": "our DFT code", "known_error": "In our tests on 61 crystals, our DFT code and VASP agreed within 0.05 eV on a centre and 1 point on a share nine times in ten, but another choice of orbitals often changes a share by 10 to 60% of itself, and typically moves a centre by 0.1 eV, or by 0.3 for an early metal's d and 0.7 for a metal's p."}, "notes": ["Our DFT code projects the states on free atoms' orbitals, made orthogonal by Löwdin's method, and our own script averages over energy, so counts and shares are approximate.", "A shell's centre is the mean energy of the middle 80% of its filled states, over all its element's atoms, and its marks are the means around their 10% and 90% points. Its count includes its share of the bonds, so a formally empty shell has one too.", "What a shell has below the lowest energy that is counted, as in the 2s bands of N, O and F, is left out, so its count can be short.", "Energies are from the valence-band top, and states are counted down to −12 eV. A shell may have gaps between its marks, so its centre is a mean and needn't be a level. Weight in a distant band can pull a mark far out, and the centre too.", "The shares of the highest filled and the lowest empty state are means over any states that are degenerate with them. Those within 0.3 eV can differ, since a flatter band nearby can outweigh that state.", "The rest of the states lies in shells that aren't named, such as most elements' outer s, or in no orbital, as between the atoms. Most metals' empty p shells aren't projected on, so their neighbours' counts and shares take in part of that weight.", "The empty d shell of Sr is projected on for the shares, and not for the counts.", "The d shell of Sr is wide enough to take in part of the neighbours' states, so its weight in the filled states can be too high.", "The remaining notes are on the crystal's structure and ground state.", "In our tests on oxides and fluorides of Cu or Ag that is beyond divalent, the gap in r²SCAN was typically 45 to 65% narrower than HSE06's, which may itself be too wide."], "caution": "The crystal's structure or ground state is in some doubt; see the notes after the results.", "values": {"filled_shells": {"Cu 3d": {"electrons_per_atom": 8.8, "centre_eV": -2.73, "lower_mark_eV": -5.3, "upper_mark_eV": -0.5}, "F 2p": {"electrons_per_atom": 5.7, "centre_eV": -1.94, "lower_mark_eV": -4.4, "upper_mark_eV": -0.5}}, "shares_within_0.3_eV_of_the_valence_band_top_percent": {"F 2p": 59, "Cu 3d": 37, "Sr 4d": 1, "the rest": 3}, "shares_within_0.3_eV_of_the_conduction_band_bottom_percent": {"F 2p": 48, "Cu 3d": 47, "Sr 4d": 1, "the rest": 3}, "shares_of_the_highest_filled_state_percent": {"F 2p": 60, "Cu 3d": 36, "Sr 4d": 1, "the rest": 3}, "shares_of_the_lowest_empty_state_percent": {"Cu 3d": 50, "F 2p": 45, "Sr 4d": 1, "the rest": 4}}, "structure": {"cell": {"a": 12.108, "b": 8.027, "c": 6.413, "beta": 103.98}, "sites": [["Sr", "8f", 0.1633, 0.1568, 0.2419], ["Cu", "4e", 0, 0.7117, 0.25], ["F", "4e", 0, 0.9851, 0.25], ["F", "8f", 0.0259, 0.3001, 0.4893], ["F", "8f", 0.1463, 0.2928, 0.8744], ["F", "8f", 0.2399, 0.0878, 0.6085]], "relaxed_in": "r²SCAN", "starting_structure": "a calculated one from the Alexandria database"}, "ground_state": {"method": "r²SCAN", "program": "our DFT code", "energy_above_hull_meV_per_atom": 77, "magnetic_order": "none"}, "notes_on_the_results": {"notes": ["The remaining notes are on the crystal's structure and ground state.", "The crystal's relaxation moved far from the starting structure."]}, "run_times": {"this_property": ["Our DFT code, r²SCAN single point with density of states, 2 runs (20 atoms, 5×5×5 k-mesh, 9×9×9 k-mesh for the density of states): 40 to 49 s each on 16 vCPUs (AMD EPYC).", "Of these, the runs added for the analysis of the shells (methods run: r²SCAN) used 13 vCPU-minutes.", "Of these, the runs added for the analysis of the band edges (methods run: r²SCAN) used 11 vCPU-minutes.", "A calculation may also rest on runs that weren't added for it."]}}